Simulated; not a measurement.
{"formula": "KHCO3", "space_group": "P2_1/c", "property": "lattice thermal conductivity", "of": {"temperature_K": 300}, "method": {"name": "the phonons' Boltzmann equation with three-phonon, four-phonon and isotope scattering, and wave-like tunnelling between branches, on forces from r²SCAN+rVV10", "program": "The DFT code, phono3py 4.13 and FourPhonon 1.3, with our own scripts for the force constants", "known_error": "In our tests near 300 K, some in PBEsol, crystals that were too anharmonic for this method or had imaginary modes came out at 0.3 to 4 times the measured value."}, "notes": ["An element's sites are numbered in the order in which the structure lists them.", "Wavevectors q are in the reciprocal axes of the conventional cell.", "The remaining notes are on the crystal's structure and ground state.", "The gap in r²SCAN+rVV10 is typically 20 to 30% too narrow, by our tests."], "caution": "Some of these results are doubtful; see the notes after them.", "values": {"conductivity_W_per_m_K": null}, "structure": {"cell": {"a": 3.62, "b": 5.572, "c": 14.984, "beta": 105.48}, "sites": [["K", "4e", 0.0364, 0.0363, 0.166], ["H", "4e", 0.4818, 0.6948, 0.014], ["C", "4e", 0.3761, 0.5266, 0.1182], ["O", "4e", 0.2816, 0.5473, 0.1923], ["O", "4e", 0.4213, 0.7328, 0.0748], ["O", "4e", 0.4321, 0.1703, 0.5816]], "relaxed_in": "r²SCAN+rVV10", "starting_structure": "a measured one, of the deuterated compound, from the Crystallography Open Database"}, "ground_state": {"method": "r²SCAN+rVV10", "program": "dft", "energy_above_hull_meV_per_atom": 0, "magnetic_order": "none"}, "notes_on_the_results": {"notes": ["The conductivity isn't settled, since the calculation gives its phonons a mean width of 11.3% of their frequencies, which is too wide for the method, whose limit is 8%. That width may be the method's error, since the crystal has stiff bonds, with phonons up to 2979 cm⁻¹, and where such bonds swing, as in a molecular ion, this method can overstate four-phonon scattering. Without four-phonon scattering, whose calculated rates are unsure once they are so high, the mean width would be 3.3%. The fitted force constants give no imaginary phonon.", "Much of the heat would pass by tunnelling between modes, which this method overestimates in a crystal of weakly bound layers, chains or molecules. The solution itself came to 1.13 W/(m K), as a mean over directions. That and the figures below may be far off, and count as no values. In our tests, crystals that were too anharmonic mostly came out at 0.4 to 0.9 times their measured conductivities, but CuI at 4 times. The force constants were fitted to the forces in 70 randomly displaced supercells, with Born charges found by perturbation theory with r²SCAN.", "By direction, the solution came to 1.13 W/(m K) along a, 0.99 along b and 1.53 along c, and its principal values are 0.68, 0.99 and 1.72. The lowest lies 25° from the normal to b and c. The lowest isn't settled, since much of it is tunnelling between modes, which this method overestimates across weakly bound layers or chains.", "The heat capacity is 1.94 MJ/(m³ K). In displacements as large as classical thermal motion's, the cubic forces are 14% of the harmonic ones. The strongest bonds set that figure, which says little of a loosely held atom. Over all the modes, most of which carry little heat, the phonons' widths are on average 11.3% of their frequencies, and would be 3.3% without four-phonon scattering. Four-phonon collisions make 42% of the scattering of those that carry the heat.", "Half of the heat is carried by phonons below 47 cm⁻¹, and nine tenths below 106, in a spectrum that reaches 2979 and whose widest gap runs from 1714 to 2740. Half is carried by free paths of over 5.5 nm, in modes that hold 1.1% of the heat capacity. Half is carried by phonons that are faster than 2.7 km/s, and half by those that live longer than 2.0 ps. These medians follow whichever modes still carry the heat, so more scattering can raise them.", "By frequency, in steps of 20 cm⁻¹ from zero, the shares of the heat are 11, 26, 30, 15, 7, 3, 2 and 2%, with 4% above 160. By branch, counted from the lowest at each wavevector, the first 6 carry 26, 20, 12, 9, 14 and 3%, and the other 66 together 15%.", "These are the 8 modes with the largest shares of the heat on this mesh of 273 wavevectors, each with its number of equivalent wavevectors, its frequency, speed and lifetime, and their joint share: branch 1 at q = (1/13, 0, 7/39), ×2, 11 cm⁻¹, 2.8 km/s, 21 ps, 4.4%; branch 5 at q = (0, 0, 1/3), ×2, 43 cm⁻¹, 6.1 km/s, 3.9 ps, 4.0%; branch 2 at q = (1/13, 0, −2/13), ×2, 21 cm⁻¹, 3.5 km/s, 13 ps, 3.7%; branch 3 at q = (0, 1/7, 0), ×2, 43 cm⁻¹, 4.8 km/s, 4.2 ps, 3.1%; branch 5 at q = (0, 1/7, 1/3), ×4, 56 cm⁻¹, 4.7 km/s, 2.7 ps, 2.9%; branch 2 at q = (0, 1/7, 0), ×2, 24 cm⁻¹, 2.7 km/s, 12 ps, 2.7%; branch 1 at q = (1/13, 0, −2/13), ×2, 19 cm⁻¹, 2.7 km/s, 11 ps, 2.0%; branch 2 at q = (0, 0, 1/3), ×2, 17 cm⁻¹, 3.2 km/s, 6.6 ps, 1.9%. The modes nearest Γ also stand for the longer waves that the mesh misses, so their shares, and those of the lowest frequencies, depend on the mesh. The four-phonon rates are sampled at random, so the lifetime and share of a mode that is scattered mostly that way can be far off.", "It would be 64% higher without four-phonon scattering, the same with one isotope of each element, and the same by relaxation times. Tunnelling between modes gives 39% of it, or 0.44 W/(m K), which is left out of the shares of the heat above. Our own correction for the longest sound waves, which phono3py's mesh samples poorly, gives 9% of the conductivity. In grains of 100 nm, whose walls scatter every phonon, it is 1.05 W/(m K), or 93% as much. That includes 0.44 W/(m K) of tunnelling, which was calculated again with the walls' scattering added to the modes' widths. Of the heat in those grains, tunnelling aside, half is carried below 51 cm⁻¹ and nine tenths below 111, and the lowest three branches carry 56%. Tunnelling isn't calculated again for the mean values without four-phonon scattering and with one isotope of each element, but is held at 0.44 W/(m K).", "By the fitted force constants, the lowest optical mode at Γ is 38 cm⁻¹, moving the atoms mostly along b, with 57% of its kinetic energy on O (32% on O1 and 13% on O2), 31% on K and 12% on C; and the lowest mode of the waves that double the cell, at q = (0, 0, 1/2), is 24 cm⁻¹, moving the atoms mostly along b, with 51% of its kinetic energy on O (21% on O1 and 15% on O2), 36% on K and 12% on C. Under 40 cm⁻¹ the fit can be off by tens of cm⁻¹, and can hide a weak instability. A mode can be low because its atoms are heavy, so these shares needn't show which atom is held most loosely.", "At 300 K its phonons are strongly damped. Heat then also shifts their frequencies, which is left out, and can change the value by a third or more. The widths and the four-phonon share may be too high, and the conductivity too low, since the crystal has stiff bonds, with phonons up to 2979 cm⁻¹, and where such bonds swing, as in a molecular ion, this method can overstate four-phonon scattering. Hydrogen's zero-point motion is large, and its effect on the force constants is left out. In our test, r²SCAN gave LiH 1.5 times its measured conductivity, and NaH 3 times a pressed pellet's.", "In its harmonic spectrum, by frozen waves, a mode at Γ or on the zone's boundary is too soft, beside the calculation's noise, to be sure of its frequency or that it's real.", "The remaining notes are on the crystal's structure and ground state.", "Its volume ends 5% smaller than in the measured structure from which it began. The calculation leaves out thermal and zero-point expansion."]}, "run_times": {"this_property": ["Drawing of randomly displaced supercells: 2 s on 4 vCPUs (AMD EPYC).", "r²SCAN+rVV10 single point, 74 runs: from 5 s (72 atoms, 4 k-points) to 19 s (120 atoms, 2×2×2 k-mesh) on 16 vCPUs, summing to 12 min.", "r²SCAN DFPT permittivity and Born charges with their ground state (24 atoms, 30 k-points, further k-points of its own for the field's response): 15 s on 16 vCPUs (AMD EPYC).", "phono3py and FourPhonon, phonon Boltzmann transport with three-phonon scattering and randomly sampled four-phonon processes, after a fit of force constants to given forces (24 atoms, 273 three-phonon q-points): 7.5 min on 16 vCPUs (Intel Xeon).", "Together these used 5.2 vCPU-hours."]}}